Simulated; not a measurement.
{"defect": "a dangling bond on Al, backed by three N", "passivant": "Mg in place of the Al", "place": "0.7 Å into the Al₀.₂₅Ga₀.₇₅N from interface 1, the metal face, (0001), of Al₀.₂₅Ga₀.₇₅N under Si₃N₄", "stack": "Si₃N₄ on the polar faces of Al₀.₂₅Ga₀.₇₅N", "series": ["one dangling bond's passivants (at H159, a dangling bond on Al, backed by three N) in a stack of Si₃N₄ on the polar faces of Al₀.₂₅Ga₀.₇₅N, by the passivant"], "model": "The clean cell has 292 atoms and is 11.5 × 11.5 Å in the plane. It repeats 12 Å of Al₀.₂₅Ga₀.₇₅N and 11 Å of amorphous Si₃N₄, with no vacuum. In the plane the Al₀.₂₅Ga₀.₇₅N has r²SCAN's lattice constant of GaN (a = 3.184 Å). About a quarter of each plane's cations are Al, at random, but its band edges are an ordered alloy's. The film is one small network of about 3.0 g/cm³, which stands in for the glass. 10% of its atoms are H, which its band edges and permittivity leave out. Interface 1 has ten Ga–N and three Al–N bonds to the film. Interface 2 has seven N–Si bonds to the film, with three threefold N atoms left unbonded to it. Both faces' bonding was chosen by counting electrons, to fill every bond and to offset the crystal's polarisation. In r²SCAN the highest filled level, which lies mostly on N in the film, is 0.5 eV over the channel's valence edge. The cell has one twofold N atom, five fourfold N atoms and one fivefold Si atom. The cell has the bonds of a model of Si₃N₄ on the polar faces of GaN. That is one of 48 networks that were annealed by switching bonds under a model of springs, with 21 H atoms on chosen sorts of site. The learned potential PET-MAD relaxed the lowest, and r²SCAN chose among eight for a low energy, a clean gap, a small field in the channel and a usual density. The cell was aged until 47 anneals and pushes with PET-MAD proposed nothing that r²SCAN put 0.01 eV lower. r²SCAN then relaxed its atoms and its period. A real interface has many local structures, and this is only one.", "method": "Plane-wave PAW DFT in our DFT code, with waves that fade out about a cutoff of 510 eV and end at 561, the one k-point (¼, ¼, ¼) and 0.01 eV of Gaussian smearing. The meta-GGA r²SCAN and the screened hybrid HSE06 each relaxed all the atoms, at a fixed lattice. The learned potential PET-MAD, which knows no charge, relaxed 12 starts of the bare defect and 17 with the passivant, and proposed their forms. Rough neutral single points, and then the relaxed states' orbitals, suggested which charges could be stable with the Fermi level between about 0.0 and 5.2 eV on HSE06's scale below. No charge past ±4 was tried, nor past ±2 in a cell that differs from the clean one only by an O atom or an added H. r²SCAN relaxed the likeliest forms, and any that were built by rule, with the charge +1, 0 or −1 when bare and 0, −1 or −2 with the passivant. HSE06 relaxed the lowest of them, and further starts. Each charge's lowest state was then solved again with a free spin and a search for lower electronic states. A charge counts only if it stays at the defect, and its periodic images are removed by this study's own solution of Komsa and Pasquarello's model for layered dielectrics. The single points are only of the charges that HSE06 holds. So small a cell can't show a shallow level. A layer's band edges are calculated apart, in the same functional on a k-mesh, and lined up by the potential at its inner atoms. They are the bulk material's, and lack a thin layer's confinement, though a monolayer's are those of the lone sheet. A crystal's have r²SCAN's shift from spin–orbit coupling, which nothing else has, and a glass's lie in the tails of its bands. No energy has vibrations or temperature.", "known_errors": "Against 10 measured activation energies of H₂'s reaction with dangling bonds and of the H's loss, with zero-point terms, HSE06 was 0.35 eV off on average (16% of their size). That missed our marks, but beat predicting no change between like cases. The others' mean misses were: HISS 0.36 eV (17%), r²SCAN 0.39 eV (18%). At the Si and Ge of a channel, its barriers counted from H₂ in the gas were on average 0.33 eV too low (21%), and its energies to free an H atom 0.48 eV too high (18%). Some of the measured barriers count from H₂ dissolved in the oxide, which could move that first error by 0.1 eV (6%) either way. Those are all in Si, SiGe, SiC or SiO₂, and no other material's, passivant's or step's energy was checked. r²SCAN's anharmonic X–H stretches were on average 2.6% from 12 measured ones, some of them on free surfaces. That failed our check, as it did no better between like cases than predicting no change. Against 10 measured levels of dangling bonds at Si and SiC under SiO₂, HSE06 was 0.58 eV off on average (28% of the gap). That failed our check, as it did no better between like cases than predicting no change. On Si its +1/0 levels were on average 0.31 eV too low (28%), and its 0/−1 levels 0.13 eV too high (12%). On SiC those of a C adatom over a second-layer C, which may not be the measured centre, were 2.01 eV too high (62%). On the hollow site, which was tried afterwards, its +1/0 level was 0.43 eV too low (13%), and its 0/−1 level 0.92 eV too high (28%). Against 46 measured levels of main-group defects in bulk crystals, placed in the middle of such stacks' channels, HSE06 gave a value for 43, and was 0.13 eV off on average (7% of the gap). That missed our marks, but beat predicting no change between like cases. Against 24 measured levels of transition metals placed likewise, HSE06 was 0.18 eV off on average (13% of the gap). That passed our check. Against 9 measured levels in insulators, which are less surely assigned, HSE06 gave a value for 7, and was 0.54 eV off on average (8% of the insulator's calculated gap), mostly too low. That missed our marks, but beat predicting no change between like cases. Against 36 measured valence offsets at insulators, HSE06 was 0.73 eV off on average (36% of their size), mostly too low. That missed our marks, but beat predicting no change between like cases. HSE06's isotropic hyperfine couplings were a median of 22% from 9 measured ones. That missed our marks, but beat predicting no change between like cases. This stack's HSE06 barrier for holes from Al₀.₂₅Ga₀.₇₅N into amorphous Si₃N₄, at its (0001) face, is 0.83 eV (19% of the latter layer's calculated gap) under one laboratory's measurement. This stack's HSE06 barrier for electrons from Al₀.₂₅Ga₀.₇₅N into amorphous Si₃N₄, at its (0001) face, is 0.70 eV (94%) over one laboratory's measurement. At the nitride's K centre (a dangling bond on Si with three N behind it), HSE06 had the neutral's spin on that Si, as measured, at 6 of 6 sites, and the measured negative U at 2 of 6 sites (with no value at 1). The mean of its two levels was 1.22 eV too low (27% of the gap). This is no independent check. A 4×4 k-mesh moved r²SCAN's formation energies of seven defects by up to 0.03 eV (about 1%) in a stack on Si that is 12 Å wide, and a Si vacancy's by 0.18 eV (about 5%) in one of 11 Å. The search for forms had one round unless the method says two, and it can miss a lower one, above all in a glass. After one round, a harder search put some charge over 0.1 eV lower in r²SCAN in 18 of 70 random defects, by 0.55 eV on average (19% of those formation energies) and up to 1.3. After two, a third round did so in 8 of 50 others, by 0.47 eV on average (23% of those formation energies) and up to 1.0. A state with fewer than two unpaired electrons had our DFT code's light search for lower electronic states, and its standard one lowered none of 180 such states. In 139 defects, VASP's r²SCAN levels on the same structures differed by 0.02 eV on average (0.8% of the first layer's HSE06 gap). In 73 cases drawn at random, a wider search from another seed found a passivated form over 0.1 eV lower in r²SCAN for 21, by up to 3.44 eV (74% of its binding energy). In 69 cases, VASP's r²SCAN binding energy on the same structures differed by 0.03 eV on average (0.5%).", "notes": ["In HSE06 the valence band of amorphous Si₃N₄ reaches into the gap of Al₀.₂₅Ga₀.₇₅N, to 0.74 eV, so a level or a Fermi level under that lies in that band.", "At a level outside the gap of Al₀.₂₅Ga₀.₇₅N, one of the two charges would in time give its carrier to those bands. It stays at the defect here, since this thin cell's gap is wider or its own atoms hold it."], "conventions": "Edges, levels and orbitals count from each functional's own valence edge of Al₀.₂₅Ga₀.₇₅N, where that layer comes nearest to the bare defect. A built-in field makes that edge vary with depth, which moves any energy that changes the charge. A binding energy is what it takes to remove the passivant, and a reaction energy is negative where passivation gives energy off. A solid element has its r²SCAN structure, a dense k-mesh, and no spin unless it's Cr, Mn, Fe, Co or Ni. A hybrid's energy for a metal is a doubtful zero, as the program often warned there of an unstable state, and its search lowered Co and Ni by 0.1 to 0.3 eV an atom. An energy at an edge or at mid-gap has the Fermi level there in Al₀.₂₅Ga₀.₇₅N, and each defect in its lowest held charge. Atoms keep their numbers in the clean stack, added ones follow those, and z runs across the layers. Each near atom is at its periodic image nearest the defect, so a bond may cross the cell's edge. An IAO charge is an atom's charge in our DFT code's intrinsic atomic orbitals.", "band_edges_eV": {"HSE06": {"Al₀.₂₅Ga₀.₇₅N": {"valence": 0.0, "conduction": 3.72}, "amorphous Si₃N₄": {"valence": 0.74, "conduction": 5.18}}, "HISS": {"Al₀.₂₅Ga₀.₇₅N": {"valence": 0.0, "conduction": 4.6}, "amorphous Si₃N₄": {"valence": 0.67, "conduction": 5.94}}, "TASK": {"Al₀.₂₅Ga₀.₇₅N": {"valence": 0.0, "conduction": 3.68}, "amorphous Si₃N₄": {"valence": 0.83, "conduction": 5.34}}, "r²SCAN": {"Al₀.₂₅Ga₀.₇₅N": {"valence": 0.0, "conduction": 2.9}, "amorphous Si₃N₄": {"valence": 0.8, "conduction": 4.35}}, "G₀W₀ from HSE06, in the bulk crystal, on HSE06's scale, with no like correction to the defect's levels": {"known_error": "G₀W₀'s edges aren't shown to be better than the hybrids'. It has no vertex terms or vibrations, its gap of Si is 1.41 eV, or 26% over the 1.12 measured at room temperature, and a start from r²SCAN made seven crystals' gaps 6 to 15% narrower.", "Al₀.₂₅Ga₀.₇₅N": {"valence": -0.83, "conduction": 3.66}}}, "reaction_energy_at_mid-gap_eV": {"exchanging atoms with hcp Mg and fcc Al": {"HSE06": 0.82, "HISS": 0.82, "r²SCAN": 0.57}}, "effect on the gap of Al₀.₂₅Ga₀.₇₅N": {"bare, it has a deep level in the gap; with the passivant, it is neutral across the gap": ["HSE06", "HISS", "TASK", "r²SCAN"]}, "lowest_held_charges_as_the_Fermi_level_rises_through_that_gap": {"bare": {"HSE06": ["+1", "0"], "HISS": ["+1", "0"], "TASK": ["+1", "0"], "r²SCAN": ["+1", "0"]}, "passivated": {"HSE06": ["0"], "HISS": ["0"], "TASK": ["0"], "r²SCAN": ["0"]}}, "charge_transition_levels_eV": {"bare": {"+1/0": {"HSE06": 3.2, "HISS": 3.7, "TASK": 2.88, "r²SCAN": 2.52}, "0/−1": {"HSE06": 4.01, "HISS": 4.69, "TASK": 3.98, "r²SCAN": 3.41}}, "passivated": {"0/−1": {"HSE06": 4.21, "HISS": 4.83, "TASK": 4.07, "r²SCAN": 3.52}, "−1/−2": {"HSE06": 4.56, "HISS": 5.13, "TASK": 4.28}}}, "agreement_of_the_functionals": {"all_give_the_reaction_with_the_elements_one_sign": true}, "bare_at_mid-gap_in_HSE06": [{"charge": "+1", "net_spin_moment_mu_B": 0, "atoms": [{"atom": "Al136", "bonds_angstrom": {"N129": 1.841, "N121": 1.843, "N122": 1.844}, "bond_angles_degrees": [118.4, 120.6, 121.0], "iao_charge": 1.14, "iao_charge_in_the_clean_stack": 0.92}], "largest_move_of_a_host_atom_angstrom": {"within 5 Å": 0.51, "beyond": 0.07}, "included_correction_for_periodic_images_eV": 0.11}], "passivated_in_HSE06": [{"charge": "0", "net_spin_moment_mu_B": 0, "atoms": [{"atom": "Mg293", "bonds_angstrom": {"N129": 1.993, "N122": 1.993, "N121": 2.001}, "bond_angles_degrees": [114.9, 117.1, 118.1], "iao_charge": 1.62}], "new_bonds_angstrom": {"N121–Mg293": 2.0, "N122–Mg293": 1.99, "N129–Mg293": 1.99}, "largest_move_of_a_host_atom_angstrom": {"within 5 Å": 0.18, "beyond": 0.1}, "included_correction_for_periodic_images_eV": 0.0, "near_atoms_angstrom": {"Mg293": [0.0, 0.0, 0.0], "N129": [-1.89, -0.48, -0.4], "N122": [0.48, 1.9, -0.36], "N121": [1.41, -1.37, -0.34], "N91": [0.05, -0.05, -2.88], "Al106": [1.37, -1.31, -2.27], "Ga114": [-1.79, -0.52, -2.33], "Ga107": [0.48, 1.81, -2.33], "H186": [0.13, 0.8, 2.95], "Ga150": [-2.3, -2.21, 0.27], "Al145": [-3.09, 0.83, 0.11], "Ga138": [2.23, 2.35, 0.29], "Ga137": [3.15, -0.79, 0.22], "Ga148": [-0.89, 3.16, 0.04], "Ga142": [1.03, -3.13, 0.39], "N135": [-0.85, -3.46, -0.26], "N266": [-2.9, 1.19, 1.92]}}, {"charge": "−1", "net_spin_moment_mu_B": 1, "atoms": [{"atom": "Mg293", "bonds_angstrom": {"N129": 2.042, "N121": 2.051, "N122": 2.077}, "bond_angles_degrees": [106.6, 109.1, 115.2], "iao_charge": 1.44}], "new_bonds_angstrom": {"N121–Mg293": 2.05, "N122–Mg293": 2.08, "N129–Mg293": 2.04}, "largest_move_of_a_host_atom_angstrom": {"within 5 Å": 0.23, "beyond": 0.14}, "hirshfeld_spins": {"Mg293": 0.23, "Ga150": 0.09, "Ga142": 0.06, "N121": 0.04}, "hyperfine_couplings_MHz": [{"atom": "Ga150", "isotope": "Ga-69", "isotropic": 279.0, "principal_values": [267.1, 268.7, 301.1]}, {"atom": "Ga142", "isotope": "Ga-69", "isotropic": 103.2, "principal_values": [97.0, 97.8, 114.8]}, {"atom": "Mg293", "isotope": "Mg-25", "isotropic": -49.7, "principal_values": [-55.4, -47.0, -46.7]}, {"atom": "N121", "isotope": "N-14", "isotropic": 37.1, "principal_values": [35.1, 35.4, 40.6]}], "localised_orbitals": [{"eV": 3.88, "spin": "up", "filling": 1.0, "share_on_the_near_atoms": 0.63, "largest_shares": {"Mg293": 0.21, "H186": 0.1, "Ga150": 0.07, "Ga142": 0.05}}], "included_correction_for_periodic_images_eV": 0.1}, {"charge": "−2", "net_spin_moment_mu_B": 0, "atoms": [{"atom": "Mg293", "bonds_angstrom": {"N129": 2.022, "N121": 2.047, "N122": 2.083}, "bond_angles_degrees": [105.0, 108.1, 118.2], "iao_charge": 1.54}, {"atom": "Ga150", "bonds_angstrom": {"N129": 1.977, "N135": 2.055, "N134": 2.262}, "bond_angles_degrees": [93.6, 96.6, 113.6], "iao_charge": 0.32, "iao_charge_in_the_clean_stack": 0.89}, {"atom": "N155", "bonds_angstrom": {"H156": 1.022, "Si215": 1.693, "Si231": 1.765}, "bond_angles_degrees": [88.9, 117.2, 121.1], "iao_charge": -1.0, "iao_charge_in_the_clean_stack": -0.91}], "new_bonds_angstrom": {"N121–Mg293": 2.05, "N122–Mg293": 2.08, "N129–Mg293": 2.02}, "broken_bonds_angstrom": {"Ga150–N155": 2.48}, "largest_move_of_a_host_atom_angstrom": {"within 5 Å": 0.47, "beyond": 0.23}, "localised_orbitals": [{"eV": 3.86, "spin": "both", "filling": 1.0, "share_on_the_near_atoms": 0.67, "largest_shares": {"Ga150": 0.27, "N135": 0.09, "Mg293": 0.09, "N129": 0.07}}], "included_correction_for_periodic_images_eV": 0.43}], "charges_tried_and_not_held_with_the_passivant": {"r²SCAN": {"−2": "an electron lay in the stack's own empty states, wholly or in part"}}, "run_times": ["r²SCAN relaxation in our DFT code, 6 runs (291 to 292 atoms): 58 to 401 s each on 16 vCPUs (AMD EPYC).", "search of the defect's forms with the learned potential PET-MAD, 2 runs (291 atoms): 292 to 403 s each on 16 vCPUs (AMD EPYC).", "r²SCAN single point with a search for lower states in our DFT code, 4 runs (291 to 292 atoms): 137 to 522 s each on 16 vCPUs (AMD EPYC).", "r²SCAN rough single points on the proposed forms in our DFT code, 3 runs (291 atoms): 35 to 279 s each on 16 vCPUs (AMD EPYC, Intel Xeon).", "HSE06 relaxation in our DFT code (292 atoms): 342 s on 16 vCPUs (AMD EPYC).", "HSE06 single point with a search for lower states in our DFT code, 4 runs (291 to 292 atoms): 34 to 43 s each on one H200.", "HSE06 relaxation in our DFT code, 3 runs (291 atoms): 16 to 29 s each on one H200.", "HISS single point with a search for lower states in our DFT code, 4 runs (291 to 292 atoms): 50 to 84 s each on one H200.", "TASK single point with a search for lower states in our DFT code, 4 runs (291 to 292 atoms): 134 to 381 s each on 16 vCPUs (AMD EPYC).", "r²SCAN relaxation in our DFT code, 5 runs (291 atoms): 14 to 20 s each on one H100.", "r²SCAN single point with a search for lower states in our DFT code, 2 runs (291 atoms): 13 to 15 s each on one H100.", "HSE06 relaxation in our DFT code, 3 runs (291 atoms): 22 to 29 s each on one H100.", "HSE06 single point with a search for lower states in our DFT code, 3 runs (291 atoms): 43 to 51 s each on one H100.", "HISS single point with a search for lower states in our DFT code, 3 runs (291 atoms): 52 to 78 s each on one H100.", "TASK single point with a search for lower states in our DFT code, 3 runs (291 atoms): 14 to 19 s each on one H100."]}